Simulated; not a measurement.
{"formula": "TaCr3Al2C2", "space_group": "P3m1", "property": "Bader charges", "method": {"name": "r²SCAN, with Bader's analysis of the density", "program": "our DFT code", "known_error": "In our tests on over 100 crystals, our DFT code's and VASP's mean charges of an element differed by 0.01 e in the median, and by about 0.3 e at most, in perchlorates, where our DFT code's match a calculation with all the electrons."}, "notes": ["Sites are numbered by element in the order of the structure's list, and are given only where an element's atoms differ by 0.05 e or more.", "A Bader charge is not an oxidation state: in a salt it's usually smaller, and in an alloy it also counts how the atoms share the space.", "Our own script averages the atoms' charges, and gives any maximum of the density on a bond between two like atoms of a non-metal or metalloid to those atoms.", "Electrons between the atoms, as in an electride, count as an atom's unless the density has a maximum there.", "The values leave out spin–orbit coupling.", "The remaining notes are on the crystal's structure and ground state.", "r²SCAN puts the magnetic metals Cr, Fe and Co too low in energy beside many of their compounds, so one that has been made can seem unstable, most of all where that element is among its competing phases.", "r²SCAN can give a metal moments that are too large, or that the real one lacks, and can choose the wrong order."], "caution": "The crystal's structure or ground state is in some doubt; see the notes after the results.", "values": {"mean_charges_e": {"Ta": 0.91, "Cr": 0.65, "Al": 0.19, "C": -1.62}, "charges_of_unlike_sites_e": {"Cr1": 0.63, "Cr2": 0.63, "Cr3": 0.71, "Al1": 0.23, "Al2": 0.15, "C1": -1.54, "C2": -1.7}, "mean_basin_volumes_Å3": {"Ta": 14.5, "Cr": 11.2, "Al": 14.6, "C": 9.9}}, "structure": {"cell": {"a": 2.929, "c": 13.09}, "sites": [["Ta", "1a", 0, 0, 0], ["Cr", "1a", 0, 0, 0.3332], ["Cr", "1b", "1/3", "2/3", 0.4961], ["Cr", "1b", "1/3", "2/3", 0.8166], ["Al", "1a", 0, 0, 0.6549], ["Al", "1b", "1/3", "2/3", 0.1753], ["C", "1c", "2/3", "1/3", 0.4139], ["C", "1c", "2/3", "1/3", 0.8962]], "relaxed_in": "r²SCAN", "starting_structure": "a calculated one from the Open Quantum Materials Database"}, "ground_state": {"method": "r²SCAN", "program": "our DFT code", "energy_above_hull_meV_per_atom": 92, "magnetic_order": "antiferromagnetic"}, "notes_on_the_results": {"notes": ["The remaining notes are on the crystal's structure and ground state.", "In its magnetic order, a distortion strains the crystal by up to 0.6% and shifts atoms by up to 0.04 Å, which is averaged out in the structure that is given."]}, "run_times": {"this_property": ["Our DFT code, r²SCAN single point with Bader charges (16 atoms, 576 k-points, spin-polarised): 62 s on 16 vCPUs (AMD EPYC)."]}}